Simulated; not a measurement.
{"formula": "NaVMoO6", "space_group": "Cm", "property": "Bader charges", "method": {"name": "r²SCAN, with Bader's analysis of the density", "program": "our DFT code", "known_error": "In our tests on over 100 crystals, our DFT code's and VASP's mean charges of an element differed by 0.01 e in the median, and by about 0.3 e at most, in perchlorates, where our DFT code's match a calculation with all the electrons."}, "notes": ["Sites are numbered by element in the order of the structure's list, and are given only where an element's atoms differ by 0.05 e or more.", "A Bader charge is not an oxidation state: in a salt it's usually smaller, and in an alloy it also counts how the atoms share the space.", "Our own script averages the atoms' charges, and gives any maximum of the density on a bond between two like atoms of a non-metal or metalloid to those atoms.", "The remaining notes are on the crystal's structure and ground state.", "In a chromate or an alkali metal's vanadate, the gap in r²SCAN can be too wide, as four were by 15 to 23% in our tests."], "caution": "The crystal's structure or ground state is in some doubt; see the notes after the results.", "values": {"mean_charges_e": {"Na": 0.9, "V": 2.28, "Mo": 2.82, "O": -1.0}, "charges_of_unlike_sites_e": {"O1": -0.98, "O2": -1.13, "O3": -0.9, "O4": -0.91, "O5": -1.16, "O6": -0.93}, "mean_basin_volumes_Å3": {"Na": 8.4, "V": 6.9, "Mo": 9.2, "O": 15.2}}, "structure": {"cell": {"a": 9.442, "b": 3.645, "c": 7.236, "beta": 111.58}, "sites": [["Na", "2a", 0, 0, 0], ["V", "2a", 0.1964, 0, 0.6661], ["Mo", "2a", 0.8253, 0, 0.3858], ["O", "2a", 0.0303, 0, 0.6964], ["O", "2a", 0.3187, 0, 0.4658], ["O", "2a", 0.3257, 0, 0.8871], ["O", "2a", 0.6753, 0, 0.1629], ["O", "2a", 0.707, 0, 0.5875], ["O", "2a", 0.9815, 0, 0.3162]], "relaxed_in": "r²SCAN", "starting_structure": "a calculated one from the Materials Project"}, "ground_state": {"method": "r²SCAN", "program": "our DFT code", "energy_above_hull_meV_per_atom": 9, "magnetic_order": "none"}, "notes_on_the_results": {"notes": ["The remaining notes are on the crystal's structure and ground state.", "The crystal lies 9 meV per atom above another structure of this formula, one from our own calculations in space group P-1."]}, "run_times": {"this_property": ["Our DFT code, r²SCAN single point with Bader charges (9 atoms, 375 k-points): 17 s on 4 vCPUs (AMD EPYC)."]}}